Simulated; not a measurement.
{"formula": "LiYIn2Cl6", "space_group": "P2_1/c", "property": "Bader charges", "method": {"name": "r²SCAN+rVV10, with Bader's analysis of the density", "program": "our DFT code", "known_error": "In our tests on over 100 crystals, our DFT code's and VASP's mean charges of an element differed by 0.01 e in the median, and by about 0.3 e at most, in perchlorates, where our DFT code's match a calculation with all the electrons."}, "notes": ["A Bader charge is not an oxidation state: in a salt it's usually smaller, and in an alloy it also counts how the atoms share the space.", "Our own script averages the atoms' charges, and gives any maximum of the density on a bond between two like atoms of a non-metal or metalloid to those atoms.", "The remaining notes are on the crystal's structure and ground state.", "The gap of a halide in r²SCAN+rVV10 is typically 25 to 35% too narrow, by our tests."], "structure": {"cell": {"a": 7.088, "b": 7.192, "c": 12.426, "beta": 124.63}, "sites": [["Li", "2a", 0, 0, 0], ["Y", "2d", 0.5, 0, 0.5], ["In", "4e", 0.2413, 0.0481, 0.7471], ["Cl", "4e", 0.1693, 0.2069, 0.4712], ["Cl", "4e", 0.2641, 0.7005, 0.4708], ["Cl", "4e", 0.3083, 0.0067, 0.2466]], "relaxed_in": "r²SCAN+rVV10", "starting_structure": "a calculated one from the Alexandria database"}, "values": {"mean_charges_e": {"Li": 0.92, "Y": 2.17, "In": 0.82, "Cl": -0.79}, "mean_basin_volumes_Å3": {"Li": 3.7, "Y": 13.6, "In": 29.9, "Cl": 30.6}}, "ground_state": {"method": "r²SCAN+rVV10", "program": "our DFT code", "energy_above_hull_meV_per_atom": 20, "magnetic_order": "none"}, "run_times": {"this_property": ["Our DFT code, r²SCAN+rVV10 single point with Bader charges (20 atoms, 72 k-points): 14 s on 16 vCPUs (AMD EPYC)."]}}